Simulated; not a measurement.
{"formula": "C8H20ClLiO8", "space_group": "C2/c", "property": "orbital make-up of the electronic states", "method": {"name": "r²SCAN+rVV10, with Löwdin's projections of the states", "program": "our DFT code", "known_error": "In our tests on 61 crystals, our DFT code and VASP agreed within 0.05 eV on a centre and 1 point on a share nine times in ten, but another choice of orbitals often changes a share by 10 to 60% of itself, and typically moves a centre by 0.1 eV, or by 0.3 for an early metal's d and 0.7 for a metal's p."}, "notes": ["Our DFT code projects the states on free atoms' orbitals, made orthogonal by Löwdin's method, and our own script averages over energy, so counts and shares are approximate.", "A shell's centre is the mean energy of the middle 80% of its filled states, over all its element's atoms, and its marks are the means around their 10% and 90% points. Its count includes its share of the bonds, so a formally empty shell has one too.", "Energies are from the valence-band top, and states are counted down to −12 eV. A shell may have gaps between its marks, so its centre is a mean and needn't be a level. Weight in a distant band can pull a mark far out, and the centre too.", "The shares of the highest filled and the lowest empty state are means over any states that are degenerate with them. Those within 0.3 eV can differ, since a flatter band nearby can outweigh that state.", "The remaining notes are on the crystal's structure and ground state.", "In a crystal of molecules, the gap in r²SCAN+rVV10 was typically 35 to 45% narrower than by G₀W₀ in our tests."], "caution": "Some of these results are doubtful; see the notes after them.", "values": {"filled_shells": {"H 1s": {"electrons_per_atom": 0.8, "centre_eV": -5.12, "lower_mark_eV": -10.9, "upper_mark_eV": -1.1}, "C 2p": {"electrons_per_atom": 2.9, "centre_eV": -4.69, "lower_mark_eV": -7.7, "upper_mark_eV": -2.2}, "O 2p": {"electrons_per_atom": 4.6, "centre_eV": -3.25, "lower_mark_eV": -7.9, "upper_mark_eV": -0.4}, "Cl 3p": {"electrons_per_atom": 1.4, "centre_eV": -7.58, "lower_mark_eV": -7.7, "upper_mark_eV": -6.2}}, "shares_within_0.3_eV_of_the_valence_band_top_percent": {"O 2p": 69, "H 1s": 20, "C 2p": 9, "the rest": 2}, "shares_within_0.3_eV_of_the_conduction_band_bottom_percent": {"H 1s": 26, "C 2p": 22, "O 2p": 7, "Cl 3p": 1, "the rest": 44}, "shares_of_the_highest_filled_state_percent": {"O 2p": 68, "H 1s": 20, "C 2p": 10, "the rest": 2}, "shares_of_the_lowest_empty_state_percent": {"H 1s": 31, "C 2p": 15, "O 2p": 8, "the rest": 47}}, "structure": {"cell": {"a": 12.595, "b": 8.758, "c": 11.98, "beta": 105.07}, "sites": [["Li", "4e", 0, 0.0743, 0.25], ["H", "8f", 0.0182, 0.4281, 0.1278], ["H", "8f", 0.0209, 0.2744, 0.4731], ["H", "8f", 0.1099, 0.3616, 0.0466], ["H", "8f", 0.1041, 0.0321, 0.0182], ["H", "8f", 0.1557, 0.3732, 0.3039], ["H", "8f", 0.1922, 0.1232, 0.9443], ["H", "8f", 0.2068, 0.3063, 0.5831], ["H", "8f", 0.247, 0.3103, 0.2216], ["H", "8f", 0.2586, 0.0561, 0.304], ["H", "8f", 0.2438, 0.0261, 0.5449], ["C", "8f", 0.047, 0.3275, 0.0899], ["C", "8f", 0.1719, 0.0147, 0.9792], ["C", "8f", 0.1822, 0.2743, 0.2615], ["C", "8f", 0.2261, 0.1493, 0.3465], ["O", "8f", 0.049, 0.1444, 0.6791], ["O", "8f", 0.0842, 0.3388, 0.8221], ["O", "8f", 0.0902, 0.2161, 0.1766], ["O", "8f", 0.138, 0.0962, 0.3901], ["Cl", "4e", 0, 0.7561, 0.25]], "relaxed_in": "r²SCAN+rVV10", "starting_structure": "a measured one from the Crystallography Open Database"}, "ground_state": {"method": "r²SCAN+rVV10", "program": "our DFT code", "energy_above_hull_meV_per_atom": 428, "magnetic_order": "none"}, "notes_on_the_results": {"notes": ["What a shell has below the lowest energy that is counted, as in the 2s bands of N, O and F, is left out, so its count can be short. That limit may run through a band here, so the marks and centres of H 1s may depend on it.", "The rest of the states lies in shells that aren't named, such as most elements' outer s, or in no orbital, as between the atoms. At the conduction-band bottom it is so large that the named shells are a poor description. Most metals' empty p shells aren't projected on, so their neighbours' counts and shares take in part of that weight.", "The remaining notes are on the crystal's structure and ground state.", "Its volume ends 8% smaller than in the measured structure from which it began. The calculation leaves out thermal and zero-point expansion."]}, "run_times": {"this_property": ["Our DFT code, r²SCAN+rVV10 single point with density of states (76 atoms, 48 k-points, 320-point k-mesh for the density of states): 81 s on 16 vCPUs (AMD EPYC)."]}}